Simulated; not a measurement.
{"formula": "K2CeHo2S6", "space_group": "C2/m", "property": "band gap", "method": {"name": "HSE06, without phonons or spin–orbit coupling", "program": "our DFT code", "known_error": "In our three tests on gaps that end in an empty f level, HSE06 without spin–orbit coupling lay 0 to 1.1 eV above the measured optical gap."}, "notes": ["Real 4f levels can lie within the gap, and absorb light below it.", "Coordinates of k are in the reciprocal axes of the conventional cell.", "The remaining notes are on the crystal's structure and ground state.", "Ho is calculated as trivalent, with its 4f electrons held in the core, so their moment and levels are left out. Its PAW file is pslibrary's, regenerated with an added f projector that was set by agreement with VASP.", "r²SCAN leaves the 4f electron of trivalent Ce at the Fermi level, which can make an insulator a metal. A partly filled 4f shell has several states in r²SCAN, and a calculation can end in one that is up to 0.1 eV per atom above the lowest."], "caution": "The crystal's structure or ground state is in some doubt; see the notes after the results.", "structure": {"cell": {"a": 6.909, "b": 11.981, "c": 7.722, "beta": 107.43}, "sites": [["K", "4g", 0, 0.1677, 0], ["Ce", "2c", 0, 0, 0.5], ["Ho", "4h", 0, 0.3338, 0.5], ["S", "4i", 0.2654, 0, 0.3014], ["S", "8j", 0.2321, 0.1676, 0.6984]], "relaxed_in": "r²SCAN+rVV10", "starting_structure": "a calculated one from the Alexandria database"}, "values": {"band_gap_eV": 2.54, "gap_type": "indirect, but nearly direct", "valence_top_at": "Γ", "conduction_bottom_at": "zone-boundary point k = (0.5, 0.5, −0.5)", "least_direct_gap_eV": 2.57, "least_direct_gap_at": "zone-boundary point k = (0, 1, 0)"}, "ground_state": {"method": "r²SCAN+rVV10", "program": "our DFT code", "energy_above_hull_meV_per_atom": 40, "band_gap_eV": 1.47, "magnetic_order_without_the_4f_moments_of_Ho": "none"}, "notes_on_the_results": {"notes": ["The remaining notes are on the crystal's structure and ground state.", "Its Ce comes out tetravalent, with no moment, which is doubtful in a compound without N, O, F or Cl: in our tests Ce was trivalent in all 30 such compounds that had a gap and a measured structure, though most of their formulas ask for that. So the real crystal, if it exists, may have moments on Ce, and then a narrower gap or none, whatever the method's usual error."]}, "run_times": {"this_property": ["Our DFT code, HSE06 single point with band energies (11 atoms, 48 k-points, bands at 4 k-points): 2.5 min on 16 vCPUs (Intel Xeon)."]}}